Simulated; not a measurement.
{"series": "A molecule breaks one of a surface atom's bonds (the etchant: HF; the surface: amorphous SiO₂ with 1.4 free OH per nm²; the site: 2; the bond: to *O (a back bond); the atom's end groups: F; the atom's bonds to the solid: 3)", "what_changes": "the proton's relay", "about": "These values are gathered from the members' own records, and the series may have further members that aren't given here. A pair of members is compared in the methods that have both. The methods disagree on it if two put it in opposite orders, each by more than any stated margin, and it's otherwise too close to tell if one is within that margin. Signs are counted likewise. A percentage is null where the mean size is within the margin. Agreement between methods doesn't show that they're right.", "quantities": [{"quantity": "the barrier from the lowest earlier minimum on the surface to the saddle, in eV", "methods_and_checks": ["Plane-wave PAW DFT on slabs in VASP 6.6.1, with no zero-point terms. A learned potential proposed the structures, r²SCAN+rVV10 converged them, and any other method is a single point on those. Where 17 saddles from the same search were set against experiments, mostly for small molecules on silicon and metals, r²SCAN+rVV10's energy from the gas was off by 0.38 eV on average (70% of their mean size), and too low in 16. Against seven measured activation energies of eliminations from silanes, halodisilanes and germanes in the gas, r²SCAN+rVV10 with zero-point terms was off by 0.18 eV on average (8%), and missed our mark on the changes between like reactions (0.28 eV off, or about 100% of their mean size). On those molecules ωB97M-V (7%) and CCSD(T) (5%) met our marks. The highest step of one atom's removal didn't predict the measured activation energies of eight whole etches of Si and SiO₂, and missed our mark. Three of those, all by halogens or their atoms, had a stage for which no path to a stable product was found, and the other five were off by 0.8 eV on average (about 80%). These checks, and any counts of repeated searches, are from calculations in our DFT code, another code. The quickest 26 of 28 steps that were searched afresh in both codes had the same sort of outcome, though in one a search found only a part of the path. Their r²SCAN+rVV10 barriers and other energies differed by a mean 0.018 eV (under 2%), and by at most 0.05 eV but for two reaction energies (0.13 and 0.28 eV), whose searches probably found different products. The other 2 weren't compared. RPBE has no dispersion term, so can put a state that dispersion binds, as it does a large adsorbed molecule, far too high. The methods' agreement is therefore also counted without it. A value “on a cluster” is a hybrid's on the slab, corrected to the named method on a cluster that is cut from it, and so isn't independent of that hybrid's."], "members": [{"member": "HF", "note": "Its own record lists a doubt.", "r²SCAN+rVV10": 1.13, "HSE06-D3(BJ)": 1.11, "rev-vdW-DF2": 1.0, "RPBE": 0.92, "ωB97M-V on a cluster": 1.23}, {"member": "H₂O", "note": "Only a part of the step has a saddle."}, {"member": "NH₃", "note": "Only a later part of the step has a saddle."}, {"member": "a group of the surface", "note": "Its own record lists a doubt.", "r²SCAN+rVV10": 1.67, "HSE06-D3(BJ)": 1.76, "rev-vdW-DF2": 1.7, "RPBE": 1.94, "ωB97M-V on a cluster": 1.77}, {"member": "none", "note": "Its own record lists a doubt.", "r²SCAN+rVV10": 1.28, "HSE06-D3(BJ)": 1.36, "rev-vdW-DF2": 1.26, "RPBE": 1.48, "ωB97M-V on a cluster": 1.37}], "agreement": {"margin": 0.03, "all methods but RPBE and ωB97M-V on a cluster": {"on_each_member's_sign": {"agree": 3, "disagree": 0}, "on_each_pair's_order": {"agree": 3, "disagree": 0}}, "all methods": {"on_each_member's_sign": {"agree": 3, "disagree": 0}, "on_each_pair's_order": {"agree": 3, "disagree": 0}}, "HSE06-D3(BJ) against r²SCAN+rVV10": {"on_each_member's_sign": {"agree": 3, "disagree": 0}, "on_each_pair's_order": {"agree": 3, "disagree": 0}, "mean_difference": 0.05, "mean_absolute_difference_as_percent_of_the_mean_size": 4.7, "mean_absolute_difference_in_changes_between_members_as_percent_of_their_mean_size": 20.4}, "rev-vdW-DF2 against r²SCAN+rVV10": {"on_each_member's_sign": {"agree": 3, "disagree": 0}, "on_each_pair's_order": {"agree": 3, "disagree": 0}, "mean_difference": -0.04, "mean_absolute_difference_as_percent_of_the_mean_size": 4.4, "mean_absolute_difference_in_changes_between_members_as_percent_of_their_mean_size": 29.6}, "RPBE against r²SCAN+rVV10": {"on_each_member's_sign": {"agree": 3, "disagree": 0}, "on_each_pair's_order": {"agree": 3, "disagree": 0}, "mean_difference": 0.0867, "mean_absolute_difference_as_percent_of_the_mean_size": 16.7, "mean_absolute_difference_in_changes_between_members_as_percent_of_their_mean_size": 88.9}, "ωB97M-V on a cluster against r²SCAN+rVV10": {"on_each_member's_sign": {"agree": 3, "disagree": 0}, "on_each_pair's_order": {"agree": 3, "disagree": 0}, "mean_difference": 0.0967, "mean_absolute_difference_as_percent_of_the_mean_size": 7.1, "mean_absolute_difference_in_changes_between_members_as_percent_of_their_mean_size": 1.9}}}, {"quantity": "the largest rise on the whole way from the reactants to the products, any desorption included, in eV", "methods_and_checks": ["Plane-wave PAW DFT on slabs in VASP 6.6.1, with no zero-point terms. A learned potential proposed the structures, r²SCAN+rVV10 converged them, and any other method is a single point on those. Where 17 saddles from the same search were set against experiments, mostly for small molecules on silicon and metals, r²SCAN+rVV10's energy from the gas was off by 0.38 eV on average (70% of their mean size), and too low in 16. Against seven measured activation energies of eliminations from silanes, halodisilanes and germanes in the gas, r²SCAN+rVV10 with zero-point terms was off by 0.18 eV on average (8%), and missed our mark on the changes between like reactions (0.28 eV off, or about 100% of their mean size). On those molecules ωB97M-V (7%) and CCSD(T) (5%) met our marks. The highest step of one atom's removal didn't predict the measured activation energies of eight whole etches of Si and SiO₂, and missed our mark. Three of those, all by halogens or their atoms, had a stage for which no path to a stable product was found, and the other five were off by 0.8 eV on average (about 80%). These checks, and any counts of repeated searches, are from calculations in our DFT code, another code. The quickest 26 of 28 steps that were searched afresh in both codes had the same sort of outcome, though in one a search found only a part of the path. Their r²SCAN+rVV10 barriers and other energies differed by a mean 0.018 eV (under 2%), and by at most 0.05 eV but for two reaction energies (0.13 and 0.28 eV), whose searches probably found different products. The other 2 weren't compared. RPBE has no dispersion term, so can put a state that dispersion binds, as it does a large adsorbed molecule, far too high. The methods' agreement is therefore also counted without it. A value “on a cluster” is a hybrid's on the slab, corrected to the named method on a cluster that is cut from it, and so isn't independent of that hybrid's."], "members": [{"member": "HF", "note": "Its own record lists a doubt.", "r²SCAN+rVV10": 1.13, "HSE06-D3(BJ)": 1.11, "rev-vdW-DF2": 1.0, "RPBE": 1.01, "ωB97M-V on a cluster": 1.23}, {"member": "H₂O", "note": "Only a part of the step has a saddle."}, {"member": "NH₃", "note": "Only a later part of the step has a saddle."}, {"member": "a group of the surface", "note": "Its own record lists a doubt.", "r²SCAN+rVV10": 1.67, "HSE06-D3(BJ)": 1.76, "rev-vdW-DF2": 1.7, "RPBE": 1.94, "ωB97M-V on a cluster": 1.77}, {"member": "none", "note": "Its own record lists a doubt.", "r²SCAN+rVV10": 1.28, "HSE06-D3(BJ)": 1.36, "rev-vdW-DF2": 1.26, "RPBE": 1.48, "ωB97M-V on a cluster": 1.37}], "agreement": {"margin": 0.03, "all methods but RPBE and ωB97M-V on a cluster": {"on_each_member's_sign": {"agree": 3, "disagree": 0}, "on_each_pair's_order": {"agree": 3, "disagree": 0}}, "all methods": {"on_each_member's_sign": {"agree": 3, "disagree": 0}, "on_each_pair's_order": {"agree": 3, "disagree": 0}}, "HSE06-D3(BJ) against r²SCAN+rVV10": {"on_each_member's_sign": {"agree": 3, "disagree": 0}, "on_each_pair's_order": {"agree": 3, "disagree": 0}, "mean_difference": 0.05, "mean_absolute_difference_as_percent_of_the_mean_size": 4.7, "mean_absolute_difference_in_changes_between_members_as_percent_of_their_mean_size": 20.4}, "rev-vdW-DF2 against r²SCAN+rVV10": {"on_each_member's_sign": {"agree": 3, "disagree": 0}, "on_each_pair's_order": {"agree": 3, "disagree": 0}, "mean_difference": -0.04, "mean_absolute_difference_as_percent_of_the_mean_size": 4.4, "mean_absolute_difference_in_changes_between_members_as_percent_of_their_mean_size": 29.6}, "RPBE against r²SCAN+rVV10": {"on_each_member's_sign": {"agree": 3, "disagree": 0}, "on_each_pair's_order": {"agree": 3, "disagree": 0}, "mean_difference": 0.117, "mean_absolute_difference_as_percent_of_the_mean_size": 14.5, "mean_absolute_difference_in_changes_between_members_as_percent_of_their_mean_size": 72.2}, "ωB97M-V on a cluster against r²SCAN+rVV10": {"on_each_member's_sign": {"agree": 3, "disagree": 0}, "on_each_pair's_order": {"agree": 3, "disagree": 0}, "mean_difference": 0.0967, "mean_absolute_difference_as_percent_of_the_mean_size": 7.1, "mean_absolute_difference_in_changes_between_members_as_percent_of_their_mean_size": 1.9}}}, {"quantity": "the saddle's energy from the gas, in eV", "methods_and_checks": ["Plane-wave PAW DFT on slabs in VASP 6.6.1, with no zero-point terms. A learned potential proposed the structures, r²SCAN+rVV10 converged them, and any other method is a single point on those. Where 17 saddles from the same search were set against experiments, mostly for small molecules on silicon and metals, r²SCAN+rVV10's energy from the gas was off by 0.38 eV on average (70% of their mean size), and too low in 16. Against seven measured activation energies of eliminations from silanes, halodisilanes and germanes in the gas, r²SCAN+rVV10 with zero-point terms was off by 0.18 eV on average (8%), and missed our mark on the changes between like reactions (0.28 eV off, or about 100% of their mean size). On those molecules ωB97M-V (7%) and CCSD(T) (5%) met our marks. The highest step of one atom's removal didn't predict the measured activation energies of eight whole etches of Si and SiO₂, and missed our mark. Three of those, all by halogens or their atoms, had a stage for which no path to a stable product was found, and the other five were off by 0.8 eV on average (about 80%). These checks, and any counts of repeated searches, are from calculations in our DFT code, another code. The quickest 26 of 28 steps that were searched afresh in both codes had the same sort of outcome, though in one a search found only a part of the path. Their r²SCAN+rVV10 barriers and other energies differed by a mean 0.018 eV (under 2%), and by at most 0.05 eV but for two reaction energies (0.13 and 0.28 eV), whose searches probably found different products. The other 2 weren't compared. RPBE has no dispersion term, so can put a state that dispersion binds, as it does a large adsorbed molecule, far too high. The methods' agreement is therefore also counted without it. A value “on a cluster” is a hybrid's on the slab, corrected to the named method on a cluster that is cut from it, and so isn't independent of that hybrid's."], "members": [{"member": "HF", "note": "Its own record lists a doubt.", "r²SCAN+rVV10": 0.15, "HSE06-D3(BJ)": 0.41, "rev-vdW-DF2": 0.23, "RPBE": 1.01, "ωB97M-V on a cluster": 0.45}, {"member": "H₂O", "note": "Only a part of the step has a saddle."}, {"member": "NH₃", "note": "Only a later part of the step has a saddle."}, {"member": "a group of the surface", "note": "Its own record lists a doubt.", "r²SCAN+rVV10": 1.04, "HSE06-D3(BJ)": 1.18, "rev-vdW-DF2": 1.12, "RPBE": 1.63, "ωB97M-V on a cluster": 1.21}, {"member": "none", "note": "Its own record lists a doubt.", "r²SCAN+rVV10": 0.65, "HSE06-D3(BJ)": 0.79, "rev-vdW-DF2": 0.68, "RPBE": 1.17, "ωB97M-V on a cluster": 0.81}], "agreement": {"margin": 0.03, "all methods but RPBE and ωB97M-V on a cluster": {"on_each_member's_sign": {"agree": 3, "disagree": 0}, "on_each_pair's_order": {"agree": 3, "disagree": 0}}, "all methods": {"on_each_member's_sign": {"agree": 3, "disagree": 0}, "on_each_pair's_order": {"agree": 3, "disagree": 0}}, "HSE06-D3(BJ) against r²SCAN+rVV10": {"on_each_member's_sign": {"agree": 3, "disagree": 0}, "on_each_pair's_order": {"agree": 3, "disagree": 0}, "mean_difference": 0.18, "mean_absolute_difference_as_percent_of_the_mean_size": 29.3, "mean_absolute_difference_in_changes_between_members_as_percent_of_their_mean_size": 13.5}, "rev-vdW-DF2 against r²SCAN+rVV10": {"on_each_member's_sign": {"agree": 3, "disagree": 0}, "on_each_pair's_order": {"agree": 3, "disagree": 0}, "mean_difference": 0.0633, "mean_absolute_difference_as_percent_of_the_mean_size": 10.3, "mean_absolute_difference_in_changes_between_members_as_percent_of_their_mean_size": 5.6}, "RPBE against r²SCAN+rVV10": {"on_each_member's_sign": {"agree": 3, "disagree": 0}, "on_each_pair's_order": {"agree": 3, "disagree": 0}, "mean_difference": 0.657, "mean_absolute_difference_as_percent_of_the_mean_size": 107.1, "mean_absolute_difference_in_changes_between_members_as_percent_of_their_mean_size": 38.2}, "ωB97M-V on a cluster against r²SCAN+rVV10": {"on_each_member's_sign": {"agree": 3, "disagree": 0}, "on_each_pair's_order": {"agree": 3, "disagree": 0}, "mean_difference": 0.21, "mean_absolute_difference_as_percent_of_the_mean_size": 34.2, "mean_absolute_difference_in_changes_between_members_as_percent_of_their_mean_size": 15.7}}}, {"quantity": "the adsorption energy, in eV", "methods_and_checks": ["Plane-wave PAW DFT on slabs in VASP 6.6.1, with no zero-point terms. A learned potential proposed the structures, r²SCAN+rVV10 converged them, and any other method is a single point on those. Where 17 saddles from the same search were set against experiments, mostly for small molecules on silicon and metals, r²SCAN+rVV10's energy from the gas was off by 0.38 eV on average (70% of their mean size), and too low in 16. Against seven measured activation energies of eliminations from silanes, halodisilanes and germanes in the gas, r²SCAN+rVV10 with zero-point terms was off by 0.18 eV on average (8%), and missed our mark on the changes between like reactions (0.28 eV off, or about 100% of their mean size). On those molecules ωB97M-V (7%) and CCSD(T) (5%) met our marks. The highest step of one atom's removal didn't predict the measured activation energies of eight whole etches of Si and SiO₂, and missed our mark. Three of those, all by halogens or their atoms, had a stage for which no path to a stable product was found, and the other five were off by 0.8 eV on average (about 80%). These checks, and any counts of repeated searches, are from calculations in our DFT code, another code. The quickest 26 of 28 steps that were searched afresh in both codes had the same sort of outcome, though in one a search found only a part of the path. Their r²SCAN+rVV10 barriers and other energies differed by a mean 0.018 eV (under 2%), and by at most 0.05 eV but for two reaction energies (0.13 and 0.28 eV), whose searches probably found different products. The other 2 weren't compared. RPBE has no dispersion term, so can put a state that dispersion binds, as it does a large adsorbed molecule, far too high. The methods' agreement is therefore also counted without it. A value “on a cluster” is a hybrid's on the slab, corrected to the named method on a cluster that is cut from it, and so isn't independent of that hybrid's."], "members": [{"member": "HF", "note": "Its own record lists a doubt.", "r²SCAN+rVV10": -0.98, "HSE06-D3(BJ)": -0.7, "rev-vdW-DF2": -0.78, "RPBE": 0.09, "ωB97M-V on a cluster": -0.78}, {"member": "H₂O", "note": "Its own record lists a doubt.", "r²SCAN+rVV10": -1.2, "HSE06-D3(BJ)": -1.05, "rev-vdW-DF2": -1.07, "RPBE": -0.4, "ωB97M-V on a cluster": -0.99}, {"member": "NH₃", "note": "Its own record lists a doubt. Its path starts with one bond already parted, for which no saddle was located.", "r²SCAN+rVV10": -1.32, "CCSD(T) on a cluster": -1.04, "HSE06-D3(BJ)": -1.21, "rev-vdW-DF2": -1.24, "RPBE": -0.6, "ωB97M-V on a cluster": -1.1}, {"member": "a group of the surface", "note": "Its own record lists a doubt.", "r²SCAN+rVV10": -0.63, "HSE06-D3(BJ)": -0.57, "rev-vdW-DF2": -0.58, "RPBE": -0.31, "ωB97M-V on a cluster": -0.55}, {"member": "none", "note": "Its own record lists a doubt.", "r²SCAN+rVV10": -0.63, "HSE06-D3(BJ)": -0.57, "rev-vdW-DF2": -0.58, "RPBE": -0.31, "ωB97M-V on a cluster": -0.56}], "agreement": {"margin": 0.03, "all methods but RPBE and ωB97M-V on a cluster and CCSD(T) on a cluster": {"on_each_member's_sign": {"agree": 5, "disagree": 0}, "on_each_pair's_order": {"agree": 9, "disagree": 0, "too_close_to_tell": 1}}, "all methods": {"on_each_member's_sign": {"agree": 4, "disagree": 1}, "on_each_pair's_order": {"agree": 7, "disagree": 2, "too_close_to_tell": 1}}, "HSE06-D3(BJ) against r²SCAN+rVV10": {"on_each_member's_sign": {"agree": 5, "disagree": 0}, "on_each_pair's_order": {"agree": 9, "disagree": 0, "too_close_to_tell": 1}, "mean_difference": 0.132, "mean_absolute_difference_as_percent_of_the_mean_size": 13.9, "mean_absolute_difference_in_changes_between_members_as_percent_of_their_mean_size": 27.2}, "rev-vdW-DF2 against r²SCAN+rVV10": {"on_each_member's_sign": {"agree": 5, "disagree": 0}, "on_each_pair's_order": {"agree": 9, "disagree": 0, "too_close_to_tell": 1}, "mean_difference": 0.102, "mean_absolute_difference_as_percent_of_the_mean_size": 10.7, "mean_absolute_difference_in_changes_between_members_as_percent_of_their_mean_size": 19.5}, "RPBE against r²SCAN+rVV10": {"on_each_member's_sign": {"agree": 4, "disagree": 1}, "on_each_pair's_order": {"agree": 7, "disagree": 2, "too_close_to_tell": 1}, "mean_difference": 0.646, "mean_absolute_difference_as_percent_of_the_mean_size": 67.9, "mean_absolute_difference_in_changes_between_members_as_percent_of_their_mean_size": 101.5}, "ωB97M-V on a cluster against r²SCAN+rVV10": {"on_each_member's_sign": {"agree": 5, "disagree": 0}, "on_each_pair's_order": {"agree": 9, "disagree": 0, "too_close_to_tell": 1}, "mean_difference": 0.156, "mean_absolute_difference_as_percent_of_the_mean_size": 16.4, "mean_absolute_difference_in_changes_between_members_as_percent_of_their_mean_size": 22.1}}}, {"quantity": "the reaction energy, in eV", "methods_and_checks": ["Plane-wave PAW DFT on slabs in VASP 6.6.1, with no zero-point terms. A learned potential proposed the structures, r²SCAN+rVV10 converged them, and any other method is a single point on those. Where 17 saddles from the same search were set against experiments, mostly for small molecules on silicon and metals, r²SCAN+rVV10's energy from the gas was off by 0.38 eV on average (70% of their mean size), and too low in 16. Against seven measured activation energies of eliminations from silanes, halodisilanes and germanes in the gas, r²SCAN+rVV10 with zero-point terms was off by 0.18 eV on average (8%), and missed our mark on the changes between like reactions (0.28 eV off, or about 100% of their mean size). On those molecules ωB97M-V (7%) and CCSD(T) (5%) met our marks. The highest step of one atom's removal didn't predict the measured activation energies of eight whole etches of Si and SiO₂, and missed our mark. Three of those, all by halogens or their atoms, had a stage for which no path to a stable product was found, and the other five were off by 0.8 eV on average (about 80%). These checks, and any counts of repeated searches, are from calculations in our DFT code, another code. The quickest 26 of 28 steps that were searched afresh in both codes had the same sort of outcome, though in one a search found only a part of the path. Their r²SCAN+rVV10 barriers and other energies differed by a mean 0.018 eV (under 2%), and by at most 0.05 eV but for two reaction energies (0.13 and 0.28 eV), whose searches probably found different products. The other 2 weren't compared. RPBE has no dispersion term, so can put a state that dispersion binds, as it does a large adsorbed molecule, far too high. The methods' agreement is therefore also counted without it. A value “on a cluster” is a hybrid's on the slab, corrected to the named method on a cluster that is cut from it, and so isn't independent of that hybrid's. A relay comes back unchanged, so it can't change this energy. Any differences here only show which forms of the surface and the product each case's search found."], "members": [{"member": "HF", "note": "Its own record lists a doubt. It's to the lowest product found. The path's own is -2.12 eV in r²SCAN+rVV10.", "r²SCAN+rVV10": -2.17, "HSE06-D3(BJ)": -2.05, "rev-vdW-DF2": -1.83, "RPBE": -1.53}, {"member": "H₂O", "note": "Its own record lists a doubt. It's to the lowest product found. The path's own is -2.12 eV in r²SCAN+rVV10.", "r²SCAN+rVV10": -2.17, "HSE06-D3(BJ)": -2.04, "rev-vdW-DF2": -1.83, "RPBE": -1.53}, {"member": "NH₃", "note": "Its own record lists a doubt. It's to the lowest product found. The path's own is -2.12 eV in r²SCAN+rVV10.", "r²SCAN+rVV10": -2.17, "HSE06-D3(BJ)": -2.04, "rev-vdW-DF2": -1.83, "RPBE": -1.53}, {"member": "a group of the surface", "note": "Its own record lists a doubt. It's to the lowest product found, which is at another bond or site than the path. The path's own is -1.32 eV in r²SCAN+rVV10.", "r²SCAN+rVV10": -2.17, "HSE06-D3(BJ)": -2.04, "rev-vdW-DF2": -1.83, "RPBE": -1.53}, {"member": "none", "note": "Its own record lists a doubt.", "r²SCAN+rVV10": -2.17, "HSE06-D3(BJ)": -2.04, "rev-vdW-DF2": -1.83, "RPBE": -1.54, "ωB97M-V on a cluster": -2.07}], "agreement": {"margin": 0.03, "all methods but RPBE and ωB97M-V on a cluster": {"on_each_member's_sign": {"agree": 5, "disagree": 0}, "on_each_pair's_order": {"agree": 0, "disagree": 0, "too_close_to_tell": 10}}, "all methods": {"on_each_member's_sign": {"agree": 5, "disagree": 0}, "on_each_pair's_order": {"agree": 0, "disagree": 0, "too_close_to_tell": 10}}, "HSE06-D3(BJ) against r²SCAN+rVV10": {"on_each_member's_sign": {"agree": 5, "disagree": 0}, "on_each_pair's_order": {"agree": 0, "disagree": 0, "too_close_to_tell": 10}, "mean_difference": 0.128, "mean_absolute_difference_as_percent_of_the_mean_size": 5.9, "mean_absolute_difference_in_changes_between_members_as_percent_of_their_mean_size": null}, "rev-vdW-DF2 against r²SCAN+rVV10": {"on_each_member's_sign": {"agree": 5, "disagree": 0}, "on_each_pair's_order": {"agree": 0, "disagree": 0, "too_close_to_tell": 10}, "mean_difference": 0.34, "mean_absolute_difference_as_percent_of_the_mean_size": 15.7, "mean_absolute_difference_in_changes_between_members_as_percent_of_their_mean_size": null}, "RPBE against r²SCAN+rVV10": {"on_each_member's_sign": {"agree": 5, "disagree": 0}, "on_each_pair's_order": {"agree": 0, "disagree": 0, "too_close_to_tell": 10}, "mean_difference": 0.638, "mean_absolute_difference_as_percent_of_the_mean_size": 29.4, "mean_absolute_difference_in_changes_between_members_as_percent_of_their_mean_size": null}}}]}